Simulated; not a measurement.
{"film": "amorphous Ga₂O₃", "guest": "Mn", "method": "Plane-wave PAW DFT in our DFT code, at Γ, in fixed periodic cells with one added atom of the guest. Many starts were proposed by a learned potential, and r²SCAN found every structure here, with a cutoff of 330 eV, coarse grids and a held total spin. Energies are single points at those structures, with a free spin and the program's search for lower electronic states, in r²SCAN, r²SCAN+rVV10 and PBEsol at 570 eV, and in HSE06 and DD-PBE0 at 510 eV. (The cutoffs are smooth, and the program's warnings quote their upper ends, 10% higher.) Another method may prefer another site, spin or path than r²SCAN's. DD-PBE0 is PBE0 with 1/ε∞ of exact exchange, here 0.29. A full shell with a wide gap was tested for a magnetic state only in r²SCAN. There is no spin–orbit coupling, and no thermal or zero-point term. A cell's highest filled and lowest empty Kohn–Sham levels are given where they lie at the guest, shifted for its images, which can put them outside the gap.", "cells": "The film is modelled by 6 periodic cells, with no surface, which were chosen from 8 for a low energy and a wide gap. First the learned potential PET-MAD-S 1.6 quenched them from the melt at a median rate of about 50 K/ps, with springs to keep hot anions from pairing. r²SCAN, in an earlier build of our DFT code, then aged each by keeping whichever of over 100 local disturbances lowered it, and r²SCAN+rVV10 relaxed it to zero stress. This record uses 2 of them.", "check_against_measurements": "We found no measured energy of solution or charge level to check these against. Ten ions' bonds in silica, two silicate glasses and As₂Se₃ were a mean of 3.7% from those in X-ray absorption, and mostly too long, which missed our mark of 3%. The measured ions have compensating charges nearby, which these lack, and six are in a glass of another composition.", "known_errors": "Cells scatter by a median 0.14 eV, and in 10 trials another seed's first search moved the stablest energy by a mean of 0.15 eV (each about 6% of a typical one), and at worst by 0.65 eV. In cells four times as large, 9 energies at charge +1 moved by a mean of 0.02 eV (about 1%), 16 at +2 by 0.10 eV (2%), and 10 at higher charges by 0.25 eV (5%), and at worst by 0.53 eV. About a tenth of charged sites have a potential that is centred away from the guest, and can be further off. VASP's r²SCAN, at the same structures, differed from 21 energies of solution by a mean of 0.04 eV (1.5%). A search twice as hard found a site over 0.1 eV lower for 16 of 81 charges, and ended that much higher for 3. Real films have rarer and deeper sites, and other defects, than a few small cells do, and their density may differ.", "film_alone": {"atoms_in_a_cell": {"Ga": 42, "O": 63}, "density_g_per_cm3": 5.33, "r²SCAN_permittivity_at_Γ_as_a_median_of_three_cells": {"static": 11.27, "optical": 3.47}, "gap_at_Γ_eV": {"r²SCAN": 2.6, "r²SCAN+rVV10": 2.55, "PBEsol": 1.95, "HSE06": 3.78, "DD-PBE0": 4.93}}, "definitions": "An energy of solution is that of moving one atom from its own crystal (Mn started in its antiferromagnetic tetragonal (γ) form, which in r²SCAN and r²SCAN+rVV10 slides to bcc, relaxed in each semilocal method on a dense mesh), or from the vacuum, to the lowest site found in a cell. Any electrons go to or from the middle of that method's gap. A real contact sets another Fermi level, and each eV higher adds the charge × 1 eV, so a negative energy needn't mean that the metal dissolves. A charge is the whole cell's, and needn't be the guest's oxidation state. Its images are corrected by Kumagai and Oba's scheme. Charges from 0 to +4 were tried. A learned potential relaxed over 100 starts in a cell, in its voids and its bonds, and at each charge r²SCAN relaxed the lowest few and some others. In cell 1 r²SCAN also started from low sites found there for Ag, Ga and Fe. In cell 2 r²SCAN also started from low sites found there for Rh, Cu and Ir. The guest replaces no atom, so a slow reaction with the film could end lower. A charge has values only if r²SCAN leaves no loose electron, hole or spin in the film in at least half of the cells, though the film's own bonds may take up or give a pair of electrons. A level under 0 or over the gap lies in a band. Two of the film's atoms count as bonded up to 0.33 Å over their covalent radii's sum, unless both are Si, Ge, B or P and they share two or more N, O or C neighbours. A bond is listed as broken or made only if their distance also changes by over 0.5 Å, and a metal's contacts with metals, Si or Ge aren't listed.", "stablest_charge_at_mid-gap": {"r²SCAN": "+3", "r²SCAN+rVV10": "+3", "PBEsol": "+3", "HSE06": "+3", "DD-PBE0": "+3"}, "its_mean_energy_of_solution_eV": {"from_its_crystal": {"r²SCAN": -3.94, "r²SCAN+rVV10": -4.13, "PBEsol": -3.18}, "from_the_free_atom": {"r²SCAN": -7.16, "r²SCAN+rVV10": -7.58, "PBEsol": -7.73, "HSE06": -7.04, "DD-PBE0": -7.21}}, "references'_moments_μB": {"the_free_atom": 5.0, "an_atom_of_its_crystal": {"r²SCAN": 3.7, "r²SCAN+rVV10": 3.7, "PBEsol": 0.9}}, "mean_charge_levels_over_the_valence_edge_eV": {"r²SCAN": {"+4/+3": -0.12, "+3/+2": 1.72}, "r²SCAN+rVV10": {"+4/+3": -0.12, "+3/+2": 1.71}, "PBEsol": {"+4/+3": -0.05, "+3/+2": 1.74}, "HSE06": {"+4/+3": 0.19, "+3/+2": 2.24}, "DD-PBE0": {"+4/+3": 0.69, "+3/+2": 2.79}}, "methods_agree_on": {"the_stablest_charge": true, "the_sign_from_its_crystal": true, "the_sign_from_the_free_atom": true}, "by_charge": {"+2": {"mean_from_its_crystal_eV": {"r²SCAN": -3.52, "r²SCAN+rVV10": -3.69, "PBEsol": -2.41}, "mean_from_the_free_atom_eV": {"r²SCAN": -6.74, "r²SCAN+rVV10": -7.14, "PBEsol": -6.96, "HSE06": -6.69, "DD-PBE0": -6.89}, "r²SCAN_lowest_sites": {"cell 1": {"from_its_crystal_eV": -3.31, "charge_correction_in_that_eV": 0.58, "film's_bonds_changed": {"broken": {"Ga–O": 2}, "made": {"Ga–O": 2}}, "neighbours_Å": "O 1.99, O 2.07, O 2.11, O 2.14", "guest's_Bader_charge_e": 1.48, "cell's_moment_μB": 5.0, "guest's_Hirshfeld_moment_μB": 4.54, "highest_filled_level": {"over_the_film's_valence_edge_eV": 0.5, "share_on_the_guest": 0.6}, "atoms_within_3.6_Å_of_the_guest_xyz": "O -0.04 -0.02 -1.99; O 1.91 0.45 0.63; O 0.00 -1.66 1.31; O -0.51 1.19 1.70; Ga 1.90 -1.08 1.82; Ga 1.44 1.78 1.84; O -0.89 -2.76 -0.99; Ga -1.61 -0.62 -2.80; O 0.46 2.84 -1.65; Ga -2.33 1.55 1.83; Ga 1.57 -0.52 -2.97; O -3.28 0.92 0.30; Ga -0.51 0.14 3.40; O 1.44 0.25 3.14; Ga -1.90 -2.11 2.03; Ga 0.01 -3.51 0.60; O -2.31 -0.35 2.73"}, "cell 2": {"from_its_crystal_eV": -3.73, "charge_correction_in_that_eV": 0.41, "film's_bonds_changed": {"broken": {"Ga–O": 21}, "made": {"Ga–O": 18}}, "neighbours_Å": "O 1.97, O 2.01, O 2.11, O 2.12, O 2.30", "guest's_Bader_charge_e": 1.49, "cell's_moment_μB": 5.0, "guest's_Hirshfeld_moment_μB": 4.4, "highest_filled_level": {"over_the_film's_valence_edge_eV": 1.54, "share_on_the_guest": 0.59}, "atoms_within_3.6_Å_of_the_guest_xyz": "O -0.34 0.64 1.83; O 1.16 1.35 -0.93; O -1.01 -1.72 0.70; O 1.73 -1.22 0.10; O -1.26 0.91 -1.70; Ga 0.50 0.52 -2.57; Ga -0.87 -1.06 2.58; Ga 2.26 -1.16 1.83; Ga -0.68 2.44 1.91; Ga -0.62 -3.12 -0.41; Ga 2.15 -2.00 -1.54; Ga -1.26 2.77 -1.44; O -1.79 2.87 0.36; O 2.09 -0.49 -2.65; O 0.94 -1.82 2.88; O -0.71 -0.80 -3.38; Ga 2.89 1.84 -1.08"}}}, "+3": {"mean_from_its_crystal_eV": {"r²SCAN": -3.94, "r²SCAN+rVV10": -4.13, "PBEsol": -3.18}, "mean_from_the_free_atom_eV": {"r²SCAN": -7.16, "r²SCAN+rVV10": -7.58, "PBEsol": -7.73, "HSE06": -7.04, "DD-PBE0": -7.21}, "r²SCAN_lowest_sites": {"cell 1": {"from_its_crystal_eV": -3.72, "charge_correction_in_that_eV": 1.24, "film's_bonds_changed": {"broken": {"Ga–O": 6}, "made": {"Ga–O": 3}}, "neighbours_Å": "O 1.84, O 1.86, O 1.87, O 1.96", "guest's_Bader_charge_e": 1.78, "cell's_moment_μB": 4.0, "guest's_Hirshfeld_moment_μB": 3.67, "atoms_within_3.6_Å_of_the_guest_xyz": "O 0.67 -1.26 -1.17; O 0.21 -1.26 1.35; O -0.80 1.23 1.16; O -0.40 1.36 -1.34; O -2.46 -0.75 -0.74; Ga -2.14 0.76 -1.77; Ga 0.75 -2.79 0.25; Ga -0.87 2.77 -0.15; Ga -0.96 -1.19 2.77; Ga 1.82 -0.86 -2.53; Ga -2.80 1.03 1.40; O -1.04 -3.27 -0.24; O -2.80 1.99 -0.42; O -2.69 -0.69 2.13"}, "cell 2": {"from_its_crystal_eV": -4.15, "charge_correction_in_that_eV": 0.98, "film's_bonds_changed": {"broken": {"Ga–O": 21}, "made": {"Ga–O": 16}}, "neighbours_Å": "O 1.86, O 1.87, O 1.92, O 1.93, O 2.33", "guest's_Bader_charge_e": 1.75, "cell's_moment_μB": 4.0, "guest's_Hirshfeld_moment_μB": 3.55, "highest_filled_level": {"over_the_film's_valence_edge_eV": -0.1, "share_on_the_guest": 0.5}, "atoms_within_3.6_Å_of_the_guest_xyz": "O 0.92 1.37 -0.86; O -0.88 -1.53 0.60; O -0.48 0.71 1.72; O 1.62 -1.04 0.04; O -1.43 0.86 -1.62; Ga 0.23 0.52 -2.61; Ga -1.05 -1.03 2.50; Ga 2.02 -1.04 1.84; Ga 1.90 -2.00 -1.62; Ga -0.84 -3.09 -0.34; Ga -0.92 2.49 1.89; O 1.83 -0.45 -2.66; Ga 2.66 1.89 -1.06; Ga -1.52 2.74 -1.40; O 0.75 -1.74 2.92; O -2.07 2.89 0.38; O -2.98 -0.75 1.86"}}}, "+4": {"mean_from_its_crystal_eV": {"r²SCAN": -2.52, "r²SCAN+rVV10": -2.73, "PBEsol": -2.15}, "mean_from_the_free_atom_eV": {"r²SCAN": -5.74, "r²SCAN+rVV10": -6.19, "PBEsol": -6.71, "HSE06": -5.34, "DD-PBE0": -5.44}, "r²SCAN_lowest_sites": {"cell 1": {"from_its_crystal_eV": -2.1, "charge_correction_in_that_eV": 2.22, "film's_bonds_changed": {"broken": {"Ga–O": 8}, "made": {"Ga–O": 5}}, "neighbours_Å": "O 1.81, O 1.82, O 1.88, O 1.94, O 2.05, O 2.37", "guest's_Bader_charge_e": 1.99, "cell's_moment_μB": 3.0, "guest's_Hirshfeld_moment_μB": 2.73, "lowest_empty_level": {"over_the_film's_valence_edge_eV": 0.42, "share_on_the_guest": 0.56}, "atoms_within_3.6_Å_of_the_guest_xyz": "O 0.36 -1.72 -0.42; O -1.05 0.26 -1.46; O -1.49 -0.62 0.97; O -0.45 1.78 0.61; O 1.79 0.51 -0.85; O 1.37 0.46 1.87; Ga 1.86 -1.39 -1.57; Ga 1.34 2.29 1.27; Ga -2.20 1.43 1.52; Ga -3.03 -0.85 -0.47; Ga -0.89 -0.54 -3.10; Ga 0.23 -0.05 3.28; Ga -1.38 -2.21 2.03; O 0.95 -0.68 -3.12; O -3.16 1.04 -0.09; Ga 1.97 2.05 -1.95; Ga -2.60 1.61 -1.74; Ga -0.77 -3.36 -0.74; O 1.32 3.24 -0.58"}, "cell 2": {"from_its_crystal_eV": -2.94, "charge_correction_in_that_eV": 1.83, "film's_bonds_changed": {"broken": {"Ga–O": 19}, "made": {"Ga–O": 11}}, "neighbours_Å": "O 1.73, O 1.85, O 1.87, O 1.89, O 1.91", "guest's_Bader_charge_e": 1.93, "cell's_moment_μB": 3.0, "guest's_Hirshfeld_moment_μB": 2.68, "highest_filled_level": {"over_the_film's_valence_edge_eV": -1.16, "share_on_the_guest": 0.16}, "lowest_empty_level": {"over_the_film's_valence_edge_eV": 1.14, "share_on_the_guest": 0.54}, "atoms_within_3.6_Å_of_the_guest_xyz": "O -0.42 0.84 1.46; O 0.56 1.24 -1.26; O -1.71 0.44 -0.59; O 1.84 -0.08 0.46; O -0.46 -1.68 0.78; Ga -1.29 -0.99 2.34; Ga -0.10 2.84 -0.60; Ga -2.36 1.50 1.00; Ga -2.20 -0.60 -1.98; Ga 2.92 -0.16 -1.05; Ga -0.80 -3.03 -0.43; Ga 2.26 -0.47 2.20; Ga 0.63 0.52 -3.14; O 0.61 -2.74 -1.68; O -2.83 -0.23 1.71; O -0.81 -0.66 -3.19; O 0.98 -1.58 3.04; O -2.05 -2.43 -1.67"}}}}, "charges_with_no_value": {"0": "In r²SCAN an electron lies in the film, away from the guest, in most or all of the cells.", "+1": "In r²SCAN an electron lies in the film, away from the guest, in most or all of the cells."}, "doubts": ["Some of these results are doubtful; see the notes after them."], "notes_on_the_results": {"doubts": ["At charge +4 in cell 2, the film ends 0.73 eV lower in r²SCAN once the guest is taken out again, and that gain isn't counted."]}, "run_times": ["the guest's starting places, by geometry alone, 2 runs: 5 to 6 s each on 4 vCPUs (AMD EPYC 9755).", "relaxations with a learned potential, and not DFT, 20 runs (106 atoms): 5 to 20 s each on one shared H100.", "relaxations at each charge, in r²SCAN at the searches' cutoff, in our DFT code, 2 runs (106 atoms): 193 to 199 s each on one H100.", "relaxations at each charge, in r²SCAN at the searches' cutoff, in our DFT code, 9 runs (106 atoms): 370 to 1,390 s each on 4 vCPUs (AMD EPYC, AMD EPYC 9755).", "single points in r²SCAN, then r²SCAN+rVV10, then PBEsol, with the search for lower states, in our DFT code, 8 runs (105 to 106 atoms): 54 to 268 s each on 8 vCPUs (AMD EPYC, AMD EPYC 9755).", "single points in HSE06, then DD-PBE0, with the search for lower states, in our DFT code, 2 runs (105 atoms): 13 s each on one H200.", "relaxations of the film with the guest taken out, in r²SCAN at the searches' cutoff, in our DFT code, 5 runs (105 atoms): 109 to 455 s each on 4 vCPUs (AMD EPYC, AMD EPYC 9755).", "single points in r²SCAN, with the search for lower states, in our DFT code, 5 runs (105 atoms): 89 to 152 s each on 8 vCPUs (AMD EPYC 9755).", "single points in HSE06, then DD-PBE0, with the search for lower states, in our DFT code, 6 runs (106 atoms): 29 to 61 s each on one H100.", "the free atom in r²SCAN, in our DFT code (1 atoms): 28 s on 8 vCPUs (AMD EPYC).", "the free atom in r²SCAN+rVV10, in our DFT code (1 atoms): 37 s on 8 vCPUs (AMD EPYC).", "the free atom in PBEsol, in our DFT code (1 atoms): 21 s on 8 vCPUs (AMD EPYC).", "the free atom in HSE06, in our DFT code (1 atoms): 31 s on 8 vCPUs (AMD EPYC).", "the free atom in DD-PBE0, in our DFT code (1 atoms): 38 s on 8 vCPUs (AMD EPYC 9755).", "the guest's own crystal, relaxed in r²SCAN, in our DFT code (2 atoms): 22 s on 8 vCPUs (AMD EPYC).", "the guest's own crystal, relaxed in r²SCAN+rVV10, in our DFT code (2 atoms): 30 s on 8 vCPUs (AMD EPYC).", "the guest's own crystal, relaxed in PBEsol, in our DFT code (2 atoms): 14 s on 8 vCPUs (AMD EPYC)."]}